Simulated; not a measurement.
{"material": "amorphous B₂Si₂O₇ on 4H-SiC", "family": "amorphous insulators on GaN and silicon carbide", "design": {"channel": "4H-SiC", "host": "B", "guest": "Si", "share": 0.5, "nitrogen": 0}, "what": "one cell of amorphous B₂Si₂O₇", "formula": "B22O77Si22", "method": "Quenched from the melt with the learned potential PET-MAD, which also gave the vibrations, and relaxed with its cell in r²SCAN (our DFT code). The gap with vibrations is from one snapshot, so its difference from the gap at rest is noisy. A gap is at Γ. It passes over one filled level for every 20 anions, and up to as many empty ones that are spread over fewer than ten atoms. The optical permittivity is from r²SCAN in VASP.", "check_against_measurements": {"summary": "Barriers for holes were compared with 18 photoemission values from three groups, mostly of simple oxides on GaN. A change of insulator within one group's values was 0.63 eV off, against 1.03 eV for predicting no change, but among the metal oxides alone it was hardly better than predicting no change. Barriers for electrons failed the same check (1.6 eV off, no better than no change), and oxynitrides, the interface's own dipole and the other properties are unchecked.", "properties": {"barrier for holes": {"bar": "missed, with an error in a change of 0.63 eV, where 0.5 was allowed and predicting no change gives 1.03", "least_change_taken_as_resolved": "0.65 eV"}}, "failed": {"barrier for electrons": "an error in a change of 1.63 eV, against a bar of 0.50 and 1.60 for predicting no change"}}, "known_limit": "Against 12 measured cases on GaN and SiC, ten of this method's conduction edges were within about 0.8 eV, as often high as low. MgO's was about 3 eV too low, and that of an oxide of Al and Ti 1.5 eV too high. So a change in the barrier for electrons between insulators was no better than predicting none.", "caveats": ["By our own rule, a cell is partly crystallised if its cations' strongest Bragg peak is over half a perfect crystal's. Glassy ones have 0.15 to 0.4 of it, and some lie between.", "The hybrid's gaps of these glasses can miss those of real films by about 2 eV either way. Silica's is 9.9 eV against a measured 8.9 (Afanas'ev and Stesmans, 2000), and MgO's barriers on GaN are 2.3 eV for holes and 0.1 for electrons, against a measured 1.2 and 2.8 (Supardan and colleagues, 2019)."], "quench_ps": 13.8, "partly_crystallised": false, "density_g_cm3": 1.902, "optical_permittivity_zz": 2.043, "gap_ev": {"r2scan": 6.547, "hse06": 7.624, "dielectric_dependent_pbe0": 10.857, "dielectric_dependent_pbe0_with_vibrations": 10.357}, "cations": {"B": {"anions_around": 3.0, "median_bond_angstrom": 1.365}, "Si": {"anions_around": 4.0, "median_bond_angstrom": 1.62}}, "largest_force_left_ev_angstrom": 0.044, "structure_from_learned_potential": {"lattice_angstrom": [[12.153, 0.0, 0.0], [0.0, 12.153, 0.0], [0.0, 0.0, 12.153]], "sites_fractional": [["B", 0.3988, 0.5442, 0.4366], ["Si", 0.4704, 0.342, 0.7849], ["O", 0.6157, 0.1718, 0.0037], ["B", 0.929, 0.9485, 0.9462], ["O", 0.5374, 0.396, 0.6838], ["O", 0.421, 0.8173, 0.0353], ["O", 0.6988, 0.7171, 0.4715], ["Si", 0.0366, 0.5605, 0.2107], ["Si", 0.1584, 0.6506, 0.0469], ["O", 0.0317, 0.9386, 0.902], ["Si", 0.5882, 0.9847, 0.2544], ["O", 0.1187, 0.8686, 0.5015], ["B", 0.1047, 0.498, 0.7258], ["O", 0.1852, 0.4487, 0.663], ["O", 0.6545, 0.8934, 0.3297], ["O", 0.6298, 0.6784, 0.2741], ["B", 0.279, 0.3861, 0.6737], ["O", 0.3749, 0.6234, 0.9549], ["O", 0.6035, 0.4738, 0.2028], ["Si", 0.746, 0.5984, 0.5175], ["O", 0.9133, 0.0038, 0.043], ["O", 0.2472, 0.9411, 0.9426], ["O", 0.3404, 0.98, 0.6846], ["O", 0.2559, 0.6417, 0.7984], ["O", 0.5448, 0.8967, 0.6455], ["Si", 0.3833, 0.6943, 0.0663], ["O", 0.8582, 0.0784, 0.5379], ["O", 0.2864, 0.7457, 0.3654], ["B", 0.2336, 0.014, 0.6688], ["O", 0.2098, 0.2409, 0.1759], ["O", 0.9651, 0.3816, 0.3653], ["B", 0.7849, 0.1781, 0.7592], ["B", 0.1462, 0.1692, 0.1156], ["O", 0.3207, 0.3094, 0.3647], ["O", 0.1741, 0.8192, 0.7793], ["B", 0.1253, 0.4369, 0.0586], ["O", 0.6393, 0.2862, 0.1801], ["O", 0.8293, 0.5402, 0.4335], ["Si", 0.4134, 0.8711, 0.6675], ["Si", 0.6864, 0.1782, 0.1192], ["O", 0.7575, 0.086, 0.702], ["O", 0.3574, 0.9427, 0.4223], ["O", 0.1123, 0.2529, 0.3687], ["B", 0.3556, 0.6187, 0.8457], ["O", 0.8404, 0.9071, 0.891], ["B", 0.6682, 0.3849, 0.2242], ["O", 0.505, 0.346, 0.479], ["Si", 0.3863, 0.0658, 0.3874], ["O", 0.818, 0.6162, 0.628], ["O", 0.1377, 0.6764, 0.5032], ["O", 0.0938, 0.4698, 0.8344], ["O", 0.3607, 0.9984, 0.0899], ["O", 0.4462, 0.598, 0.7796], ["Si", 0.2279, 0.2308, 0.3078], ["O", 0.9295, 0.198, 0.4105], ["B", 0.0914, 0.3669, 0.8779], ["O", 0.4376, 0.5354, 0.5423], ["O", 0.0738, 0.4419, 0.1581], ["O", 0.4967, 0.2069, 0.8], ["B", 0.9662, 0.2241, 0.8289], ["B", 0.1097, 0.98, 0.5109], ["B", 0.0767, 0.7677, 0.5249], ["Si", 0.5369, 0.4474, 0.5625], ["O", 0.2591, 0.7042, 0.1158], ["Si", 0.5971, 0.2372, 0.889], ["B", 0.9427, 0.103, 0.4686], ["O", 0.4964, 0.7762, 0.41], ["O", 0.4038, 0.1524, 0.4879], ["O", 0.91, 0.5476, 0.2436], ["O", 0.8179, 0.1914, 0.1004], ["O", 0.3597, 0.795, 0.5713], ["O", 0.1657, 0.0288, 0.758], ["O", 0.9436, 0.1776, 0.9277], ["O", 0.1066, 0.3504, 0.9882], ["O", 0.1897, 0.0356, 0.5679], ["O", 0.5454, 0.3647, 0.8979], ["O", 0.288, 0.5412, 0.4223], ["O", 0.032, 0.037, 0.4549], ["O", 0.6703, 0.0676, 0.1914], ["O", 0.8919, 0.2163, 0.7457], ["Si", 0.3733, 0.8137, 0.4401], ["O", 0.9115, 0.7458, 0.7677], ["Si", 0.844, 0.8609, 0.7653], ["Si", 0.929, 0.1364, 0.0527], ["Si", 0.6234, 0.7691, 0.3721], ["O", 0.7157, 0.2328, 0.8274], ["O", 0.0336, 0.1706, 0.1282], ["Si", 0.9365, 0.6653, 0.6631], ["Si", 0.8629, 0.4614, 0.3338], ["O", 0.1925, 0.0938, 0.0459], ["O", 0.0308, 0.5735, 0.6849], ["O", 0.9757, 0.7525, 0.5694], ["O", 0.4697, 0.5504, 0.3504], ["O", 0.3405, 0.3783, 0.7712], ["O", 0.2775, 0.1067, 0.3215], ["O", 0.1187, 0.6017, 0.3061], ["O", 0.5207, 0.9141, 0.1643], ["O", 0.1894, 0.5223, 0.0248], ["B", 0.4331, 0.9115, 0.0954], ["B", 0.8406, 0.0375, 0.6395], ["O", 0.7614, 0.3911, 0.2866], ["O", 0.0606, 0.2819, 0.8107], ["Si", 0.3858, 0.2844, 0.4804], ["O", 0.4213, 0.7898, 0.7743], ["B", 0.4864, 0.6978, 0.7509], ["O", 0.4627, 0.6304, 0.149], ["B", 0.0032, 0.2765, 0.3785], ["B", 0.1884, 0.7236, 0.8366], ["Si", 0.152, 0.9331, 0.8496], ["B", 0.2675, 0.012, 0.0273], ["O", 0.651, 0.5078, 0.5375], ["O", 0.0453, 0.6542, 0.1158], ["O", 0.7215, 0.8492, 0.7165], ["O", 0.1359, 0.7171, 0.9349], ["O", 0.5025, 0.0608, 0.3224], ["B", 0.6193, 0.8211, 0.6863], ["O", 0.5866, 0.7127, 0.7037], ["O", 0.314, 0.3261, 0.5848], ["Si", 0.2067, 0.6416, 0.396], ["Si", 0.5414, 0.5829, 0.2437], ["O", 0.9002, 0.9516, 0.6822]]}, "structure_after_r2scan": {"lattice_angstrom": [[11.514, 0.179, -0.719], [0.179, 11.893, 0.104], [-0.719, 0.104, 13.358]], "sites_fractional": [["B", 0.4087, 0.5384, 0.4535], ["Si", 0.5123, 0.3305, 0.7716], ["O", 0.5876, 0.1537, 0.0043], ["B", 0.9599, 0.9869, 0.9087], ["O", 0.5858, 0.3803, 0.6852], ["O", 0.3379, 0.8113, 0.0918], ["O", 0.7171, 0.7002, 0.4596], ["Si", 0.0191, 0.5742, 0.1915], ["Si", 0.0878, 0.6754, 0.0282], ["O", 0.0576, 0.0274, 0.8729], ["Si", 0.5905, 0.9656, 0.2526], ["O", 0.1162, 0.876, 0.4696], ["B", 0.1513, 0.4826, 0.7238], ["O", 0.2045, 0.4307, 0.6494], ["O", 0.6748, 0.8699, 0.3173], ["O", 0.6246, 0.6503, 0.2806], ["B", 0.3086, 0.3715, 0.6605], ["O", 0.4145, 0.6261, 0.0103], ["O", 0.5612, 0.4444, 0.223], ["Si", 0.7748, 0.5795, 0.5038], ["O", 0.9287, 0.0276, 0.9972], ["O", 0.2807, 0.0446, 0.9401], ["O", 0.321, 0.9477, 0.6416], ["O", 0.2595, 0.6816, 0.8862], ["O", 0.5356, 0.8599, 0.6486], ["Si", 0.3468, 0.6742, 0.1011], ["O", 0.8421, 0.1136, 0.5553], ["O", 0.2758, 0.7485, 0.3399], ["B", 0.2253, 0.0131, 0.6532], ["O", 0.1911, 0.2771, 0.2022], ["O", 0.9795, 0.3724, 0.3406], ["B", 0.7791, 0.1388, 0.7789], ["B", 0.142, 0.2062, 0.1298], ["O", 0.3205, 0.3146, 0.3867], ["O", 0.2115, 0.8685, 0.8362], ["B", 0.0643, 0.4703, 0.0218], ["O", 0.624, 0.2684, 0.1701], ["O", 0.8276, 0.5104, 0.4166], ["Si", 0.3964, 0.8342, 0.634], ["Si", 0.6687, 0.1592, 0.1136], ["O", 0.7441, 0.0765, 0.6976], ["O", 0.357, 0.942, 0.4092], ["O", 0.1144, 0.2196, 0.377], ["B", 0.3702, 0.6369, 0.9119], ["O", 0.888, 0.9153, 0.8546], ["B", 0.65, 0.3668, 0.2177], ["O", 0.5315, 0.3291, 0.4968], ["Si", 0.4042, 0.0611, 0.3796], ["O", 0.8749, 0.6079, 0.5925], ["O", 0.1044, 0.6801, 0.4423], ["O", 0.173, 0.4473, 0.8231], ["O", 0.3448, 0.0099, 0.1123], ["O", 0.4434, 0.6056, 0.8433], ["Si", 0.2281, 0.2381, 0.3177], ["O", 0.9284, 0.2218, 0.4401], ["B", 0.1063, 0.3811, 0.8742], ["O", 0.4548, 0.5188, 0.5524], ["O", 0.0424, 0.4672, 0.12], ["O", 0.5057, 0.1919, 0.7913], ["B", 0.9453, 0.2493, 0.8521], ["B", 0.079, 0.9784, 0.5016], ["B", 0.0877, 0.7715, 0.4992], ["Si", 0.5695, 0.4324, 0.5716], ["O", 0.214, 0.6366, 0.0869], ["Si", 0.6024, 0.2008, 0.8925], ["B", 0.9193, 0.1192, 0.4851], ["O", 0.5037, 0.7746, 0.3926], ["O", 0.4272, 0.1376, 0.4788], ["O", 0.9023, 0.5549, 0.2435], ["O", 0.8029, 0.1696, 0.0937], ["O", 0.3604, 0.7711, 0.5295], ["O", 0.2127, 0.0605, 0.7442], ["O", 0.9242, 0.2444, 0.9499], ["O", 0.1115, 0.3805, 0.9781], ["O", 0.1394, 0.0374, 0.5764], ["O", 0.5924, 0.3408, 0.8819], ["O", 0.292, 0.5545, 0.4321], ["O", 0.9776, 0.0254, 0.4561], ["O", 0.657, 0.0466, 0.1816], ["O", 0.8818, 0.193, 0.7774], ["Si", 0.374, 0.809, 0.415], ["O", 0.9405, 0.7432, 0.7435], ["Si", 0.8602, 0.8565, 0.7463], ["Si", 0.9209, 0.1541, 0.0412], ["Si", 0.6334, 0.7509, 0.3622], ["O", 0.7215, 0.1437, 0.8623], ["O", 0.0265, 0.1821, 0.1273], ["Si", 0.9838, 0.6668, 0.6546], ["Si", 0.8648, 0.4551, 0.3161], ["O", 0.2064, 0.1569, 0.062], ["O", 0.0761, 0.5712, 0.7004], ["O", 0.042, 0.7588, 0.5873], ["O", 0.4839, 0.5346, 0.3815], ["O", 0.3813, 0.3828, 0.7482], ["O", 0.297, 0.1189, 0.3072], ["O", 0.1313, 0.5832, 0.2749], ["O", 0.4988, 0.8897, 0.1837], ["O", 0.0408, 0.5678, 0.9641], ["B", 0.3937, 0.9044, 0.1272], ["B", 0.8255, 0.0442, 0.6336], ["O", 0.7614, 0.3845, 0.2584], ["O", 0.0304, 0.3131, 0.8196], ["Si", 0.4044, 0.2718, 0.4885], ["O", 0.3755, 0.7436, 0.7211], ["B", 0.4655, 0.6806, 0.7706], ["O", 0.41, 0.6191, 0.2034], ["B", 0.0079, 0.2696, 0.3851], ["B", 0.1917, 0.7766, 0.8916], ["Si", 0.1896, 0.0026, 0.8489], ["B", 0.2757, 0.07, 0.039], ["O", 0.6837, 0.4979, 0.5502], ["O", 0.0059, 0.6882, 0.1191], ["O", 0.7264, 0.823, 0.7301], ["O", 0.1024, 0.7808, 0.9529], ["O", 0.5227, 0.044, 0.3267], ["B", 0.6146, 0.7939, 0.7103], ["O", 0.5797, 0.6975, 0.7558], ["O", 0.3399, 0.3012, 0.5867], ["Si", 0.2001, 0.6416, 0.3696], ["Si", 0.5205, 0.5604, 0.2705], ["O", 0.885, 0.9436, 0.6548]]}, "run_times": ["r²SCAN and HSE06 on the channel's crystal in our DFT code (8 atoms): 8 s on 16 vCPUs (Intel Xeon).", "melt, quench and vibrations of the glass with PET-MAD, 6 runs (121 atoms): 1,122 to 1,188 s each on 4 vCPUs (Intel Xeon).", "r²SCAN relaxation of the glass in our DFT code, 6 runs (121 atoms): 136 to 361 s each on 16 vCPUs (AMD EPYC, Intel Xeon).", "levels of the glass in our DFT code, once with HSE06 and twice with dielectric-dependent PBE0, 6 runs (121 atoms): 180 to 384 s each on 16 vCPUs (AMD EPYC, Intel Xeon).", "melt and quench of the insulator on the channel with PET-MAD, 10 runs (290 atoms): 1,179 to 2,809 s each on 16 vCPUs (AMD EPYC).", "r²SCAN relaxation of the stack in our DFT code, 10 runs (386 atoms): 188 to 384 s each on 16 vCPUs (AMD EPYC, Intel Xeon)."]}